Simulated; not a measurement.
{"formula": "BiSn5Se6", "space_group": "C2/m", "property": "orbital make-up of the electronic states", "method": {"name": "r²SCAN+rVV10, with Löwdin's projections of the states", "program": "our DFT code", "known_error": "In our tests on 61 crystals, our DFT code and VASP agreed within 0.05 eV on a centre and 1 point on a share nine times in ten, but another choice of orbitals often changes a share by 10 to 60% of itself, and typically moves a centre by 0.1 eV, or by 0.3 for an early metal's d and 0.7 for a metal's p."}, "notes": ["Our DFT code projects the states on free atoms' orbitals, made orthogonal by Löwdin's method, and our own script averages over energy, so counts and shares are approximate.", "A shell's centre is the mean energy of the middle 80% of its filled states, over all its element's atoms, and its marks are the means around their 10% and 90% points. Its count includes its share of the bonds, so a formally empty shell has one too.", "Energies are from the Fermi level, and states are counted down to −17 eV. A shell may have gaps between its marks, so its centre is a mean and needn't be a level. Weight in a distant band can pull a mark far out, and the centre too.", "Densities of states are of both spins, and are converged to about 5%, except beside narrow peaks and in dips. Those at the Fermi level are averaged over about 0.1 eV, so beside a steep edge they take in its tail.", "The rest of the states lies in shells that aren't named, such as most elements' outer s, or in no orbital, as between the atoms.", "These states are calculated without spin–orbit coupling, which would split Bi 6p, Se 4p and Sn 5p."], "structure": {"cell": {"a": 7.133, "b": 12.565, "c": 7.647, "beta": 109.08}, "sites": [["Bi", "2a", 0, 0, 0], ["Sn", "2d", 0, 0.5, 0.5], ["Sn", "4g", 0, 0.333, 0], ["Sn", "4h", 0, 0.1651, 0.5], ["Se", "4i", 0.2464, 0, 0.7453], ["Se", "8j", 0.2477, 0.1659, 0.2487]], "relaxed_in": "r²SCAN+rVV10", "starting_structure": "a calculated one from the Alexandria database"}, "values": {"filled_shells": {"Bi 6s": {"electrons_per_atom": 2.0, "centre_eV": -11.54, "lower_mark_eV": -14.6, "upper_mark_eV": -5.9}, "Bi 6p": {"electrons_per_atom": 2.5, "centre_eV": null, "lower_mark_eV": null, "upper_mark_eV": -0.9}, "Sn 5s": {"electrons_per_atom": 1.9, "centre_eV": -6.73, "lower_mark_eV": -9.5, "upper_mark_eV": -1.7}, "Sn 5p": {"electrons_per_atom": 1.8, "centre_eV": null, "lower_mark_eV": null, "upper_mark_eV": -1.4}, "Se 4p": {"electrons_per_atom": 4.5, "centre_eV": -3.98, "lower_mark_eV": -7.3, "upper_mark_eV": -1.9}}, "states_at_the_fermi_level_per_eV_per_atom": 0.26, "mean_states_per_eV_per_atom_in_ranges_from_the_fermi_level": {"−1.5 to 0 eV": 0.2, "−0.3 to 0 eV": 0.21, "0 to 0.3 eV": 0.34, "0 to 1.5 eV": 0.54}, "shares_at_the_fermi_level_percent": {"Sn 5p": 48, "Bi 6p": 24, "Se 4p": 12, "Sn 5s": 3, "the rest": 13}, "states_at_the_fermi_level_per_eV_per_atom_of_its_element": {"Bi 6s": 0.005, "Bi 6p": 0.76, "Sn 5s": 0.017, "Sn 5p": 0.3, "Se 4p": 0.063}}, "ground_state": {"method": "r²SCAN+rVV10", "program": "our DFT code", "energy_above_hull_meV_per_atom": 83, "magnetic_order": "none"}, "notes_on_the_results": {"notes": ["Part of Bi 6p lies far down, among the s bands, which pull its lower mark down to −10.7 eV, and can pull its centre too, which comes out at −4.42 eV, so neither is given as a value.", "Part of Sn 5p lies far down, among the s bands, which pull its lower mark down to −13.2 eV, and can pull its centre too, which comes out at −4.90 eV, so neither is given as a value.", "Within 1.5 eV of the Fermi level the density of states, per eV and atom and averaged over about 0.1 eV, is highest (0.63) at +0.70 eV. Within 1.5 eV of the Fermi level it is lowest (0.036) at −0.65 eV."]}, "run_times": {"this_property": ["Our DFT code, r²SCAN+rVV10 single point with density of states (12 atoms, 180 k-points, 1,089-point k-mesh for the density of states): 2.5 min on 16 vCPUs (Intel Xeon)."]}}